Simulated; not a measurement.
{"formula": "Li4Mn3HfS8", "space_group": "R-3m", "property": "magnetic ground state among collinear orders", "method": {"name": "r²SCAN", "program": "dft", "known_error": "On metals of V to Ni other than oxides and halides in our tests, it told rightly whether a magnet has a net moment or is an antiferromagnet in 82 of 96, made strong magnets' net moments 14% too large on average, and gave moments to 13 of 22 that have no magnetic order. Its competing phases and elements may have used any of our builds. Put on one zero, their energies agreed within 0.13 meV per atom in nine of ten, but about one magnetic run in fifty ended in another state."}, "notes": ["The moments are spins alone, and a site's is that within a sphere whose radius is about 0.4 of its atom's shortest bond.", "A label such as S1 counts that element's sites, in the structure's order.", "The values with spin–orbit coupling rest on a further run, with no atom moved and the spins started along c. All the others leave it out.", "The polarisation is averaged over about 0.1 eV.", "Moments that are too large can reverse the polarisation's sign, as they do in iron.", "In our tests r²SCAN made most magnetic metals' net moments too large, a few by over half. A weak moment can be several times too large, and even a large one may not be real.", "Without a U, r²SCAN can turn an insulating sulfide or selenide with moments into a metal, as r²SCAN did GaV₄S₈ in our tests, though most such metals had no gap in HSE06 either."], "caution": "Some of these results are doubtful; see the notes after them.", "structure": {"cell": {"a": 7.205, "c": 18.143}, "sites": [["Li", "3a", 0, 0, 0], ["Li", "9e", 0.5, 0, 0], ["Mn", "9d", 0.5, 0, 0.5], ["Hf", "3b", 0, 0, 0.5], ["S", "6c", 0, 0, 0.2391], ["S", "18h", 0.1668, 0.8332, 0.0867]], "relaxed_in": "r²SCAN", "starting_structure": "a calculated one from the Alexandria database"}, "values": {"magnetic_order": "ferrimagnetic", "kind_of_order_is_decided_in_this_method": false, "net_moment_μB_per_formula_unit": 3.8, "magnetisation_T": 0.16, "site_moments_μB": {"Mn": [3.86, -4.06], "S1": -0.03, "S2": [0.05, -0.04]}, "spin_polarisation_at_fermi_level_percent": 26, "with_spin_orbit": {"sizes_of_spin_moments_μB": {"Mn": {"from": 3.86, "to": 4.05}}, "net_spin_moment_μB_per_formula_unit": 3.82}, "without_it_on_the_same_k_points": {"sizes_of_spin_moments_μB": {"Mn": {"from": 3.86, "to": 4.05}}, "net_spin_moment_μB_per_formula_unit": 3.82}, "list_of_orders": [{"order": "parallel spins", "energy_meV_per_magnetic_atom": 0}, {"order": "the ground state's order (spins opposed in 2/3 of the Mn–Mn pairs at 3.60 Å, 2/3 at 6.24 Å and 2/3 at 6.39 Å)", "energy_meV_per_magnetic_atom": 7.2}, {"order": "spins opposed in none of the Mn–Mn pairs at 3.60 Å, none at 6.24 Å and half at 6.39 Å", "energy_meV_per_magnetic_atom": 16.8}, {"order": "spins opposed in 2/3 of the Mn–Mn pairs at 3.60 Å, 2/3 at 6.24 Å and 1/3 at 6.39 Å", "energy_meV_per_magnetic_atom": 26}]}, "ground_state": {"method": "r²SCAN", "program": "dft", "energy_above_hull_meV_per_atom": 28}, "notes_on_the_results": {"notes": ["By their coarse meshes of k-points, the list's energies can be several meV off.", "The magnetic order is undecided, since most of the net moment is that of Mn spins, alone or in chains or layers, on which the other spins' couplings largely cancel, and no order was obtained that differs only in that these alternate. The values are for the one that ends lowest. Spins are opposed in 2/3 of the Mn–Mn pairs at 3.60 Å.", "This is the lowest state found from eight collinear starts. The list's distances and energies, per Mn, are from rougher runs with fewer k-points, on the structure relaxed from parallel spins. With the two compared states relaxed and with the full k-points, this state lies 9.4 meV per Mn below parallel spins. The list leaves out further states, from +44 up.", "In its magnetic order, a distortion strains the crystal by up to 1.6% and shifts atoms by up to 0.10 Å, which is averaged out in the structure that is given. Before that averaging, 2/3 of Mn has 6 S (2 at 2.42, 2 at 2.47 and 2 at 2.63 Å) and 1/3 has 6 S (2 at 2.45 and 4 at 2.57 Å).", "The ground state's Fermi level lies about 0.5 eV below a gap of about 0.5 eV, with 2 holes between them for every 16 atoms."]}}